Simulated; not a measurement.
{"material": "amorphous Tb₂O₃ on Si", "family": "amorphous insulators on silicon, germanium and other cubic channels", "design": {"channel": "Si", "host": "Tb", "guest": null, "share": 0.2, "nitrogen": 0}, "what": "one periodic stack of amorphous Tb₂O₃ and Si(001), with two interfaces", "formula": "Tb42O79Si88", "method": "A stack is periodic, with two abrupt interfaces on Si(001), and has no native oxide, interlayer, hydrogen or fixed charge. The insulator has just enough extra anions to take the electrons of the faces' cut bonds. The insulator was melted and quenched between the faces by the learned potential PET-MAD, with every mass set to 25 u, under restraints that keep the channel whole, its back bonds free of anions, the anions apart and the film unpolarised. Then r²SCAN relaxed it for up to about eight steps at one k-point, with the channel's inner planes held, and lined up the two sides by the potentials at their atoms. The insulator's edges are medians over 6 cells of the glass alone, which PET-MAD quenched and r²SCAN relaxed. They are from PBE0 with 1/ε∞ of exact exchange, in one snapshot of PET-MAD's zero-point and 300 K vibrations. The channel's edges are HSE06's at r²SCAN's lattice, with the valence edge raised as spin–orbit coupling raises r²SCAN's. The code is our DFT code, but for the channel's lattice and spin–orbit shift and the glass's ε∞, which are VASP's.", "check_against_measurements": {"summary": "This method failed its check, against internal photoemission from one group on 12 channels and photoemission from seven groups on silicon. Between channels, a change in the insulator's conduction edge over the channel's valence edge was 0.68 eV off (root mean square), where 0.5 was allowed and predicting no change gives 0.70. A change of insulator was 0.69 eV off for electrons, against 0.64, and 0.87 for holes, against 0.92. Without silica, both were about twice as far off as predicting no change. Against internal photoemission, the conduction edges of insulators other than silica lay 0.5 eV too low on silicon, on average, and 0.5 eV too high on germanium. Barriers for holes were 0.7 eV too high on average, and Al₂O₃'s and HfO₂'s on silicon 0.9 to 2.3 eV too high. Nine of the alloy channels weren't compared, SiGe among them. The channel's gap, which the barrier for electrons subtracts, is unchecked, as are the density, the permittivity and the bonds.", "properties": {}}, "known_limit": "Where our DFT code holds a lanthanide's 4f shell in the core, it uses pslibrary's PAW files with an added f projector. That projector was set by agreement with VASP, so a repeat in VASP isn't wholly independent.", "caveats": ["The potential feels no long-range field, and it sets where the ions near the interface end up, and so the interface's dipole. Melting eight pairs again in r²SCAN moved their mean barriers by up to 0.7 eV, and the standard errors leave that out.", "A stack has a gap if r²SCAN gives it over 0.3 eV at its one k-point. The others are averaged in, and the mean is unsound if they are the majority.", "The learned potential treated Tb as Y. DFT has Tb with its 4f shell in the core, so the edges leave out any 4f levels.", "By our own rule, a cell is partly crystallised if its cations' strongest Bragg peak is over half a perfect crystal's. Glassy ones have 0.15 to 0.4 of it, and some lie between.", "The hybrid's gaps of these glasses can miss those of real films by about 2 eV either way. Silica's is 9.9 eV against a measured 8.9 (Afanas'ev and Stesmans, 2000)."], "this_stack": {"electron_barrier_ev": 1.74, "hole_barrier_ev": 2.301, "r2scan_gap_at_one_k_point_ev": 1.181}, "mean_of_all_stacks": {"electron_barrier_ev": 1.455, "hole_barrier_ev": 2.587, "percent_with_a_gap": 100.0}, "partly_crystallised": false, "strongest_bragg_peak_of_the_cations": 0.26, "mean_atom_of_the_channel_faces": {"bonds_to_insulator_anions": 2.0, "bonds_to_insulator_cations": 0.0, "bonds_along_the_face": 0.0, "share_with_under_four_bonds": 0.0}, "largest_force_left_ev_angstrom": 0.06, "quench_ps": 13.8, "structure_from_learned_potential": {"lattice_angstrom": [[10.88, 0.0, 0.0], [0.0, 10.88, 0.0], [0.0, 0.0, 30.772]], "sites_fractional": [["Si", 0.0311, 0.0216, 0.4464], ["Si", 0.2313, 0.2397, 0.4467], ["Si", 0.9868, 0.4786, 0.4455], ["Si", 0.2774, 0.7619, 0.4376], ["Si", 0.4838, 0.9722, 0.4417], ["Si", 0.7683, 0.2796, 0.445], ["Si", 0.5132, 0.5309, 0.4374], ["Si", 0.7242, 0.7328, 0.4454], ["Si", 0.1254, 0.3744, 0.3991], ["Si", 0.3774, 0.1286, 0.4031], ["Si", 0.1282, 0.8771, 0.3996], ["Si", 0.378, 0.6287, 0.3914], ["Si", 0.627, 0.3808, 0.3987], ["Si", 0.8765, 0.1262, 0.4016], ["Si", 0.6247, 0.8712, 0.3964], ["Si", 0.8768, 0.6274, 0.4032], ["Si", 0.9999, 0.25, 0.3545], ["Si", 0.2531, 0.0046, 0.3552], ["Si", 0.9999, 0.7508, 0.3562], ["Si", 0.2476, 0.4978, 0.3532], ["Si", 0.5011, 0.25, 0.3559], ["Si", 0.7518, 0.0019, 0.355], ["Si", 0.5037, 0.753, 0.3502], ["Si", 0.7547, 0.5043, 0.3548], ["Si", 0.125, 0.125, 0.3094], ["Si", 0.375, 0.375, 0.3094], ["Si", 0.125, 0.625, 0.3094], ["Si", 0.375, 0.875, 0.3094], ["Si", 0.625, 0.125, 0.3094], ["Si", 0.875, 0.375, 0.3094], ["Si", 0.625, 0.625, 0.3094], ["Si", 0.875, 0.875, 0.3094], ["Si", 0.0, 0.0, 0.2652], ["Si", 0.25, 0.25, 0.2652], ["Si", 0.0, 0.5, 0.2652], ["Si", 0.25, 0.75, 0.2652], ["Si", 0.5, 0.0, 0.2652], ["Si", 0.75, 0.25, 0.2652], ["Si", 0.5, 0.5, 0.2652], ["Si", 0.75, 0.75, 0.2652], ["Si", 0.125, 0.375, 0.221], ["Si", 0.375, 0.125, 0.221], ["Si", 0.125, 0.875, 0.221], ["Si", 0.375, 0.625, 0.221], ["Si", 0.625, 0.375, 0.221], ["Si", 0.875, 0.125, 0.221], ["Si", 0.625, 0.875, 0.221], ["Si", 0.875, 0.625, 0.221], ["Si", 0.0, 0.25, 0.1768], ["Si", 0.25, 0.0, 0.1768], ["Si", 0.0, 0.75, 0.1768], ["Si", 0.25, 0.5, 0.1768], ["Si", 0.5, 0.25, 0.1768], ["Si", 0.75, 0.0, 0.1768], ["Si", 0.5, 0.75, 0.1768], ["Si", 0.75, 0.5, 0.1768], ["Si", 0.125, 0.125, 0.1326], ["Si", 0.375, 0.375, 0.1326], ["Si", 0.125, 0.625, 0.1326], ["Si", 0.375, 0.875, 0.1326], ["Si", 0.625, 0.125, 0.1326], ["Si", 0.875, 0.375, 0.1326], ["Si", 0.625, 0.625, 0.1326], ["Si", 0.875, 0.875, 0.1326], ["Si", 0.9997, 0.0008, 0.0871], ["Si", 0.251, 0.2499, 0.0861], ["Si", 0.9957, 0.5061, 0.0898], ["Si", 0.2527, 0.7477, 0.0899], ["Si", 0.5024, 0.9988, 0.0841], ["Si", 0.7504, 0.2491, 0.0887], ["Si", 0.4988, 0.5006, 0.0864], ["Si", 0.7469, 0.7543, 0.0847], ["Si", 0.119, 0.383, 0.0468], ["Si", 0.3766, 0.127, 0.0382], ["Si", 0.1361, 0.8768, 0.0461], ["Si", 0.3662, 0.6235, 0.0426], ["Si", 0.6323, 0.3772, 0.0436], ["Si", 0.873, 0.1263, 0.0426], ["Si", 0.6259, 0.8741, 0.0342], ["Si", 0.8802, 0.6312, 0.0422], ["Si", 0.9852, 0.2738, 0.0028], ["Si", 0.2723, 0.97, 0.9959], ["Si", 0.0285, 0.7435, 0.0012], ["Si", 0.2144, 0.5199, 0.9987], ["Si", 0.527, 0.2413, 0.9968], ["Si", 0.7362, 0.0338, 0.9906], ["Si", 0.4696, 0.7555, 0.9944], ["Si", 0.7813, 0.4805, 0.9995], ["O", 0.5596, 0.5401, 0.8799], ["O", 0.0672, 0.255, 0.7028], ["O", 0.4976, 0.5182, 0.6466], ["Tb", 0.5269, 0.018, 0.5554], ["Tb", 0.9064, 0.5536, 0.825], ["Tb", 0.9456, 0.3786, 0.5471], ["O", 0.4718, 0.82, 0.5581], ["O", 0.9438, 0.078, 0.6375], ["Tb", 0.0106, 0.0344, 0.9295], ["O", 0.9746, 0.9792, 0.4929], ["O", 0.0898, 0.5462, 0.8603], ["O", 0.1095, 0.1799, 0.8785], ["Tb", 0.2569, 0.9228, 0.6546], ["Tb", 0.9375, 0.9921, 0.7061], ["O", 0.2505, 0.6648, 0.5716], ["O", 0.6812, 0.7137, 0.6277], ["O", 0.8786, 0.376, 0.4607], ["Tb", 0.7205, 0.4709, 0.6268], ["O", 0.9794, 0.3511, 0.8009], ["O", 0.2084, 0.0133, 0.9505], ["O", 0.8773, 0.3691, 0.9842], ["O", 0.5745, 0.8765, 0.7353], ["O", 0.6235, 0.2346, 0.8592], ["O", 0.2689, 0.717, 0.7467], ["Tb", 0.4204, 0.331, 0.6263], ["O", 0.4958, 0.2141, 0.7574], ["O", 0.1488, 0.5994, 0.6726], ["Tb", 0.641, 0.0637, 0.7604], ["Tb", 0.2728, 0.2145, 0.724], ["Tb", 0.529, 0.5938, 0.8094], ["O", 0.1857, 0.957, 0.5863], ["O", 0.111, 0.4335, 0.5789], ["O", 0.7593, 0.0349, 0.8256], ["Tb", 0.8786, 0.8602, 0.8115], ["O", 0.6204, 0.6258, 0.4554], ["O", 0.241, 0.2122, 0.7952], ["Tb", 0.1589, 0.3618, 0.8393], ["Tb", 0.5433, 0.3752, 0.5273], ["Tb", 0.6524, 0.3818, 0.9066], ["O", 0.9749, 0.0216, 0.7762], ["O", 0.6254, 0.134, 0.9792], ["O", 0.7612, 0.0185, 0.5603], ["Tb", 0.58, 0.3646, 0.7182], ["Tb", 0.5897, 0.8659, 0.6648], ["Tb", 0.054, 0.2519, 0.6311], ["O", 0.4338, 0.755, 0.8206], ["O", 0.5631, 0.0203, 0.6248], ["O", 0.3915, 0.4516, 0.5665], ["O", 0.2588, 0.3006, 0.4939], ["O", 0.0871, 0.8713, 0.6831], ["O", 0.0132, 0.926, 0.87], ["O", 0.2537, 0.2057, 0.6272], ["O", 0.3348, 0.5152, 0.8242], ["Tb", 0.3922, 0.8913, 0.7661], ["Tb", 0.4309, 0.2021, 0.8288], ["O", 0.4015, 0.7717, 0.6564], ["O", 0.7601, 0.4683, 0.6965], ["Tb", 0.4662, 0.6398, 0.5926], ["O", 0.0452, 0.1892, 0.5591], ["O", 0.7636, 0.7972, 0.491], ["O", 0.2552, 0.9119, 0.8213], ["O", 0.0452, 0.5033, 0.493], ["Tb", 0.7824, 0.7124, 0.5652], ["Tb", 0.0492, 0.7307, 0.8969], ["O", 0.2363, 0.6963, 0.4824], ["Tb", 0.3568, 0.5902, 0.6962], ["Tb", 0.3595, 0.5376, 0.9014], ["Tb", 0.8168, 0.2429, 0.8241], ["Tb", 0.0644, 0.7112, 0.727], ["O", 0.8504, 0.3114, 0.6092], ["O", 0.8703, 0.813, 0.7337], ["O", 0.2608, 0.72, 0.8904], ["O", 0.4368, 0.48, 0.4786], ["O", 0.1315, 0.1287, 0.4564], ["O", 0.3765, 0.87, 0.9792], ["Tb", 0.9183, 0.3682, 0.7322], ["Tb", 0.2819, 0.2151, 0.9303], ["O", 0.2609, 0.4468, 0.9561], ["Tb", 0.7344, 0.1367, 0.6308], ["O", 0.8588, 0.7069, 0.8758], ["O", 0.0352, 0.7337, 0.8038], ["O", 0.0622, 0.2111, 0.9641], ["Tb", 0.9855, 0.9871, 0.575], ["O", 0.501, 0.0156, 0.8137], ["O", 0.4969, 0.6749, 0.9514], ["O", 0.7295, 0.6573, 0.8009], ["O", 0.5846, 0.8557, 0.8926], ["O", 0.3677, 0.3736, 0.6979], ["O", 0.4854, 0.3075, 0.952], ["O", 0.6354, 0.5264, 0.5607], ["O", 0.3791, 0.8664, 0.4552], ["Tb", 0.0756, 0.6255, 0.6067], ["O", 0.6123, 0.2936, 0.6503], ["O", 0.4124, 0.0865, 0.8926], ["O", 0.3132, 0.0203, 0.7132], ["O", 0.8837, 0.5495, 0.5843], ["O", 0.5402, 0.5583, 0.7398], ["Tb", 0.7718, 0.0144, 0.4924], ["O", 0.7141, 0.232, 0.4913], ["Tb", 0.6347, 0.04, 0.8826], ["Tb", 0.2506, 0.1694, 0.554], ["Tb", 0.2306, 0.6855, 0.8177], ["O", 0.8003, 0.4118, 0.862], ["O", 0.4785, 0.2198, 0.565], ["Tb", 0.1207, 0.0513, 0.8223], ["Tb", 0.2439, 0.5088, 0.5215], ["O", 0.7394, 0.039, 0.6939], ["O", 0.9306, 0.5611, 0.7489], ["O", 0.9581, 0.7889, 0.5819], ["O", 0.9922, 0.825, 0.9585], ["O", 0.727, 0.5303, 0.9538], ["O", 0.5731, 0.0086, 0.4819], ["Tb", 0.3858, 0.8839, 0.8772], ["Tb", 0.2861, 0.8423, 0.5351], ["O", 0.7528, 0.2634, 0.7585], ["Tb", 0.6771, 0.6902, 0.9095], ["Tb", 0.746, 0.6501, 0.7321], ["O", 0.3471, 0.0288, 0.5238], ["O", 0.3282, 0.3336, 0.8785], ["O", 0.7969, 0.0204, 0.9416], ["O", 0.1181, 0.6313, 0.9806]]}, "structure_after_r2scan": {"lattice_angstrom": [[10.88, 0.0, 0.0], [0.0, 10.88, 0.0], [0.0, 0.0, 30.772]], "sites_fractional": [["Si", 0.0267, 0.0211, 0.4464], ["Si", 0.2278, 0.2366, 0.4461], ["Si", 0.9812, 0.4762, 0.4455], ["Si", 0.2735, 0.7591, 0.4367], ["Si", 0.4783, 0.9684, 0.441], ["Si", 0.7637, 0.2771, 0.4449], ["Si", 0.5089, 0.5306, 0.4379], ["Si", 0.7194, 0.7315, 0.4454], ["Si", 0.1224, 0.374, 0.3995], ["Si", 0.374, 0.1265, 0.403], ["Si", 0.125, 0.877, 0.3999], ["Si", 0.3755, 0.6267, 0.3909], ["Si", 0.6232, 0.3796, 0.3993], ["Si", 0.8739, 0.1256, 0.4016], ["Si", 0.6218, 0.8701, 0.3962], ["Si", 0.8734, 0.6269, 0.4038], ["Si", 0.9987, 0.249, 0.3544], ["Si", 0.2509, 0.0027, 0.355], ["Si", 0.9982, 0.7496, 0.3561], ["Si", 0.2456, 0.4956, 0.3529], ["Si", 0.4992, 0.2486, 0.3558], ["Si", 0.7503, 0.0004, 0.3549], ["Si", 0.502, 0.7511, 0.35], ["Si", 0.7525, 0.5029, 0.3551], ["Si", 0.125, 0.125, 0.3094], ["Si", 0.375, 0.375, 0.3094], ["Si", 0.125, 0.625, 0.3094], ["Si", 0.375, 0.875, 0.3094], ["Si", 0.625, 0.125, 0.3094], ["Si", 0.875, 0.375, 0.3094], ["Si", 0.625, 0.625, 0.3094], ["Si", 0.875, 0.875, 0.3094], ["Si", 0.0, 0.0, 0.2652], ["Si", 0.25, 0.25, 0.2652], ["Si", 0.0, 0.5, 0.2652], ["Si", 0.25, 0.75, 0.2652], ["Si", 0.5, 0.0, 0.2652], ["Si", 0.75, 0.25, 0.2652], ["Si", 0.5, 0.5, 0.2652], ["Si", 0.75, 0.75, 0.2652], ["Si", 0.125, 0.375, 0.221], ["Si", 0.375, 0.125, 0.221], ["Si", 0.125, 0.875, 0.221], ["Si", 0.375, 0.625, 0.221], ["Si", 0.625, 0.375, 0.221], ["Si", 0.875, 0.125, 0.221], ["Si", 0.625, 0.875, 0.221], ["Si", 0.875, 0.625, 0.221], ["Si", 0.0, 0.25, 0.1768], ["Si", 0.25, 0.0, 0.1768], ["Si", 0.0, 0.75, 0.1768], ["Si", 0.25, 0.5, 0.1768], ["Si", 0.5, 0.25, 0.1768], ["Si", 0.75, 0.0, 0.1768], ["Si", 0.5, 0.75, 0.1768], ["Si", 0.75, 0.5, 0.1768], ["Si", 0.125, 0.125, 0.1326], ["Si", 0.375, 0.375, 0.1326], ["Si", 0.125, 0.625, 0.1326], ["Si", 0.375, 0.875, 0.1326], ["Si", 0.625, 0.125, 0.1326], ["Si", 0.875, 0.375, 0.1326], ["Si", 0.625, 0.625, 0.1326], ["Si", 0.875, 0.875, 0.1326], ["Si", 0.0001, 0.0005, 0.0874], ["Si", 0.2513, 0.2486, 0.0868], ["Si", 0.9969, 0.5036, 0.0905], ["Si", 0.2527, 0.7475, 0.0905], ["Si", 0.5027, 0.997, 0.0845], ["Si", 0.7535, 0.2469, 0.0885], ["Si", 0.4994, 0.5003, 0.0873], ["Si", 0.7465, 0.7534, 0.0853], ["Si", 0.1189, 0.3791, 0.0475], ["Si", 0.3752, 0.1242, 0.0392], ["Si", 0.1329, 0.8741, 0.047], ["Si", 0.3667, 0.6225, 0.044], ["Si", 0.6337, 0.3775, 0.0452], ["Si", 0.8779, 0.1247, 0.0412], ["Si", 0.6236, 0.8708, 0.0345], ["Si", 0.8795, 0.6283, 0.0439], ["Si", 0.9894, 0.2739, 0.0003], ["Si", 0.2658, 0.9675, 0.9966], ["Si", 0.0262, 0.7389, 0.0028], ["Si", 0.2155, 0.5187, 0.0016], ["Si", 0.53, 0.2398, 0.0001], ["Si", 0.7345, 0.0291, 0.9928], ["Si", 0.4641, 0.7545, 0.9952], ["Si", 0.7823, 0.4783, 0.0012], ["O", 0.5623, 0.5348, 0.8819], ["O", 0.0551, 0.2396, 0.7037], ["O", 0.4884, 0.51, 0.6475], ["Tb", 0.5181, 0.0108, 0.5548], ["Tb", 0.9002, 0.5468, 0.8228], ["Tb", 0.935, 0.3712, 0.5466], ["O", 0.4598, 0.8145, 0.5591], ["O", 0.933, 0.0712, 0.6364], ["Tb", 0.9955, 0.0354, 0.9278], ["O", 0.9708, 0.975, 0.4927], ["O", 0.0806, 0.5378, 0.8604], ["O", 0.0121, 0.1707, 0.8684], ["Tb", 0.251, 0.9254, 0.6538], ["Tb", 0.9272, 0.9851, 0.705], ["O", 0.2423, 0.6577, 0.5718], ["O", 0.6728, 0.7055, 0.6291], ["O", 0.8735, 0.3735, 0.461], ["Tb", 0.7085, 0.4627, 0.6266], ["O", 0.9694, 0.3517, 0.7983], ["O", 0.1991, 0.0162, 0.9524], ["O", 0.8777, 0.3685, 0.9844], ["O", 0.5656, 0.8721, 0.7371], ["O", 0.6178, 0.2327, 0.8602], ["O", 0.2601, 0.7072, 0.7481], ["Tb", 0.4078, 0.321, 0.6263], ["O", 0.4802, 0.2105, 0.7604], ["O", 0.1405, 0.5892, 0.673], ["Tb", 0.6306, 0.0619, 0.7627], ["Tb", 0.2579, 0.2096, 0.7282], ["Tb", 0.5259, 0.5895, 0.8108], ["O", 0.1768, 0.9538, 0.5846], ["O", 0.102, 0.4259, 0.5792], ["O", 0.7469, 0.0224, 0.826], ["Tb", 0.8583, 0.8427, 0.8105], ["O", 0.6153, 0.6255, 0.4563], ["O", 0.2222, 0.2024, 0.801], ["Tb", 0.1229, 0.3406, 0.847], ["Tb", 0.532, 0.3681, 0.5263], ["Tb", 0.6588, 0.3779, 0.9081], ["O", 0.9586, 0.0087, 0.7755], ["O", 0.6277, 0.1339, 0.9825], ["O", 0.7506, 0.0138, 0.5604], ["Tb", 0.5661, 0.3577, 0.7184], ["Tb", 0.5811, 0.8611, 0.6658], ["Tb", 0.0442, 0.2452, 0.6312], ["O", 0.4272, 0.7497, 0.8214], ["O", 0.5475, 0.0142, 0.6252], ["O", 0.3816, 0.4438, 0.5669], ["O", 0.2598, 0.297, 0.4933], ["O", 0.0817, 0.8654, 0.6821], ["O", 0.0113, 0.9129, 0.8722], ["O", 0.2427, 0.1907, 0.6269], ["O", 0.3417, 0.5079, 0.8291], ["Tb", 0.3805, 0.884, 0.7666], ["Tb", 0.4176, 0.2012, 0.8322], ["O", 0.3916, 0.7684, 0.6582], ["O", 0.7456, 0.4581, 0.6968], ["Tb", 0.4553, 0.6318, 0.5925], ["O", 0.033, 0.1844, 0.5586], ["O", 0.7573, 0.7948, 0.4916], ["O", 0.2434, 0.8986, 0.8223], ["O", 0.038, 0.5004, 0.4935], ["Tb", 0.7717, 0.7048, 0.5653], ["Tb", 0.0405, 0.7233, 0.8981], ["O", 0.2295, 0.6917, 0.481], ["Tb", 0.3469, 0.584, 0.6965], ["Tb", 0.3568, 0.5318, 0.9027], ["Tb", 0.8252, 0.227, 0.8277], ["Tb", 0.0551, 0.7045, 0.7268], ["O", 0.8404, 0.3049, 0.6099], ["O", 0.861, 0.8051, 0.7319], ["O", 0.2551, 0.7103, 0.8919], ["O", 0.4294, 0.4831, 0.4791], ["O", 0.1269, 0.1281, 0.4581], ["O", 0.3697, 0.8675, 0.9799], ["Tb", 0.9029, 0.3565, 0.7313], ["Tb", 0.2974, 0.2147, 0.9402], ["O", 0.2651, 0.4432, 0.9601], ["Tb", 0.7232, 0.1292, 0.63], ["O", 0.8501, 0.7015, 0.8746], ["O", 0.0253, 0.7241, 0.8031], ["O", 0.0655, 0.2202, 0.9594], ["Tb", 0.9765, 0.9802, 0.5741], ["O", 0.4865, 0.0119, 0.8173], ["O", 0.4906, 0.6715, 0.9529], ["O", 0.7261, 0.6582, 0.7995], ["O", 0.5748, 0.8499, 0.8935], ["O", 0.3558, 0.3651, 0.6987], ["O", 0.4872, 0.3034, 0.9545], ["O", 0.6236, 0.5198, 0.5608], ["O", 0.3768, 0.8607, 0.455], ["Tb", 0.0669, 0.618, 0.6067], ["O", 0.5998, 0.2853, 0.6502], ["O", 0.4082, 0.084, 0.8968], ["O", 0.2995, 0.0173, 0.7155], ["O", 0.8735, 0.5417, 0.5844], ["O", 0.53, 0.5516, 0.7408], ["Tb", 0.7658, 0.0126, 0.492], ["O", 0.7096, 0.2295, 0.4916], ["Tb", 0.6246, 0.0361, 0.8835], ["Tb", 0.2403, 0.1628, 0.5526], ["Tb", 0.2235, 0.6727, 0.819], ["O", 0.8083, 0.4011, 0.8645], ["O", 0.4663, 0.2122, 0.5648], ["Tb", 0.1009, 0.0348, 0.8209], ["Tb", 0.2362, 0.5046, 0.52], ["O", 0.7271, 0.0317, 0.6933], ["O", 0.9176, 0.5545, 0.7467], ["O", 0.948, 0.7809, 0.5823], ["O", 0.9829, 0.8164, 0.9602], ["O", 0.7264, 0.5312, 0.9563], ["O", 0.5665, 0.0052, 0.4814], ["Tb", 0.3766, 0.8787, 0.8777], ["Tb", 0.2754, 0.8363, 0.5341], ["O", 0.7452, 0.251, 0.7605], ["Tb", 0.6732, 0.6885, 0.9115], ["Tb", 0.7352, 0.6432, 0.7296], ["O", 0.3386, 0.0223, 0.5218], ["O", 0.2991, 0.3185, 0.8829], ["O", 0.7884, 0.0133, 0.9429], ["O", 0.1181, 0.6276, 0.983]]}, "definitions": "The barrier for holes is the channel's valence edge less the insulator's, and that for electrons is the insulator's conduction edge less the channel's. By our own rule, the glass's valence edge passes over one filled level for every 20 anions, which in oxides usually puts it 0.2 to 0.7 eV under the highest, and with nitrogen can put it further. Its conduction edge passes over up to as many empty levels that are spread over fewer than ten atoms.", "run_times": ["r²SCAN and HSE06 on the channel's crystal in our DFT code (8 atoms): 26 s on 16 vCPUs (Intel Xeon).", "melt, quench and vibrations of the glass with PET-MAD, 6 runs (95 atoms): 2,027 to 2,539 s each on 4 vCPUs (AMD EPYC).", "r²SCAN relaxation of the glass in our DFT code, 6 runs (95 atoms): 109 to 561 s each on 16 vCPUs (AMD EPYC, Intel Xeon).", "levels of the glass in our DFT code, once with HSE06 and twice with dielectric-dependent PBE0, 6 runs (95 atoms): 208 to 405 s each on 16 vCPUs (AMD EPYC).", "melt and quench of the insulator on the channel with PET-MAD, 10 runs (209 atoms): 478 to 1,571 s each on 16 vCPUs (AMD EPYC, Intel Xeon).", "r²SCAN relaxation of the stack in our DFT code, 10 runs (209 atoms): 155 to 253 s each on 16 vCPUs (AMD EPYC, Intel Xeon)."]}